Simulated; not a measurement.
{"formula": "Li6Ge2O7", "space_group": "P2_1/c", "property": "Bader charges", "method": {"name": "r²SCAN, with Bader's analysis of the density", "program": "our DFT code", "known_error": "In our tests on over 100 crystals, our DFT code's and VASP's mean charges of an element differed by 0.01 e in the median, and by about 0.3 e at most, in perchlorates, where our DFT code's match a calculation with all the electrons."}, "notes": ["Sites are numbered by element in the order of the structure's list, and are given only where an element's atoms differ by 0.05 e or more.", "A Bader charge is not an oxidation state: in a salt it's usually smaller, and in an alloy it also counts how the atoms share the space.", "Our own script averages the atoms' charges, and gives any maximum of the density on a bond between two like atoms of a non-metal or metalloid to those atoms.", "The remaining notes are on the crystal's structure and ground state.", "The gap in r²SCAN is typically 20 to 30% too narrow, by our tests."], "structure": {"cell": {"a": 8.054, "b": 5.271, "c": 15.931, "beta": 117.36}, "sites": [["Li", "4e", 0.0079, 0.1936, 0.4568], ["Li", "4e", 0.1267, 0.6677, 0.257], ["Li", "4e", 0.1764, 0.0138, 0.3788], ["Li", "4e", 0.2604, 0.6471, 0.4844], ["Li", "4e", 0.3451, 0.1292, 0.8842], ["Li", "4e", 0.3987, 0.7121, 0.195], ["Ge", "4e", 0.1568, 0.1712, 0.1696], ["Ge", "4e", 0.44, 0.1488, 0.5871], ["O", "4e", 0.0198, 0.6773, 0.9288], ["O", "4e", 0.1291, 0.2285, 0.7675], ["O", "4e", 0.1609, 0.6564, 0.6605], ["O", "4e", 0.2671, 0.2219, 0.9825], ["O", "4e", 0.3362, 0.7311, 0.3802], ["O", "4e", 0.3826, 0.2115, 0.6845], ["O", "4e", 0.4431, 0.6802, 0.0894]], "relaxed_in": "r²SCAN", "starting_structure": "a calculated one from the Materials Project"}, "values": {"mean_charges_e": {"Li": 0.89, "Ge": 2.41, "O": -1.45}, "charges_of_unlike_sites_e": {"O1": -1.47, "O2": -1.47, "O3": -1.45, "O4": -1.46, "O5": -1.47, "O6": -1.39, "O7": -1.46}, "mean_basin_volumes_Å3": {"Li": 3.0, "Ge": 8.0, "O": 16.6}}, "ground_state": {"method": "r²SCAN", "program": "our DFT code", "energy_above_hull_meV_per_atom": 6, "magnetic_order": "none"}, "run_times": {"this_property": ["Our DFT code, r²SCAN single point with Bader charges (60 atoms, 72 k-points): 24 s on 16 vCPUs (AMD EPYC)."]}}